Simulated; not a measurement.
{"formula": "CoTiS2", "space_group": "Pnma", "property": "relaxed structure and formation energy", "method": {"name": "r²SCAN", "program": "dft", "known_error": "On magnetic metals in our tests, it missed measured formation enthalpies by 0.08 eV per atom and volumes by 2% on average. Its competing phases and elements may have used any of our builds. Put on one zero, their energies agreed within 0.13 meV per atom in nine of ten, but about one magnetic run in fifty ended in another state."}, "notes": ["A learned potential took the relaxation's first steps, and DFT finished it. No distortion of lower symmetry was looked for, except any that an order of spins or orbitals brings, so the crystal may be unstable against one.", "The hull is built from a list of measured and predicted phases of these elements, in the same method. Most of those were relaxed by a learned potential and then loosely by DFT, which in a few left the potential's cell as it was.", "In our tests the cohesive energies of 22 transition metals missed by 0.4 eV per atom on average, and a compound carries its elements' errors in proportion.", "The states at the Fermi level are averaged over about 0.1 eV.", "A label such as S1 counts that element's sites, in the structure's order.", "Our list of phases has no other structure of this formula, so none was compared.", "Without a U, r²SCAN can turn an insulating sulfide or selenide with moments into a metal, as r²SCAN did GaV₄S₈ in our tests, though most such metals had no gap in HSE06 either.", "r²SCAN can give a metal moments that are too large, or that the real one lacks, and can choose the wrong order.", "r²SCAN puts the magnetic metals Cr, Fe and Co too low in energy beside many of their compounds, so this crystal's energy above the hull may be too high."], "caution": "Some of these results are doubtful; see the notes after them.", "values": {"formation_energy_eV_per_atom": -1.043, "energy_above_hull_meV_per_atom": 131, "cohesive_energy_eV_per_atom": 4.87, "band_gap_eV": 0.0, "states_at_fermi_level_per_eV_per_atom": 0.22, "unenhanced_sommerfeld_coefficient_mJ_per_K2_per_mol_of_atoms": 0.51, "density_g_per_cm3": 4.63, "volume_Å3_per_atom": 15.32, "magnetic_order": "antiferromagnetic", "kind_of_order_is_decided_in_this_method": true, "net_moment_μB_per_formula_unit": 0.0, "dimensions_of_bonding": 3, "is_polar": false, "nearest_neighbours_Å": {"Co–S": 2.15, "Ti–S": 2.39}, "neighbours": {"Co": "4 S (1 at 2.15, 2 at 2.21 and 1 at 2.26 Å) and 3 Ti (1 at 2.66 and 2 at 2.72 Å) [CoS₄, with angles of 92, 99, 101 and 128°]", "Ti": "5 S (2 at 2.39, 2 at 2.51 and 1 at 2.64 Å), 3 Co (1 at 2.66 and 2 at 2.72 Å) and 4 Ti (2 at 3.33 and 2 at 3.37 Å) [1 more S at 3.04 Å]", "S1": "2 Co at 2.21 Å (99° apart) and 3 Ti (2 at 2.51 and 1 at 2.64 Å)", "S2": "2 Co at 2.15 and 2.26 Å and 2 Ti at 2.39 Å"}, "shortest_distances_of_other_pairs_Å": {"Co–Co": 3.37}, "lowest_mixture_of_other_formulas": [{"formula": "CoTi2S4", "space_group": "C2/m", "share_of_atoms": 0.875, "formation_energy_eV_per_atom": -1.343, "structure_is_from": "the Materials Project"}, {"formula": "Co", "share_of_atoms": 0.125}], "energy_above_that_mixture_meV_per_atom": 131}, "structure": {"cell": {"a": 5.669, "b": 3.372, "c": 12.822}, "sites": [["Co", "4c", 0.1251, 0.25, 0.1405], ["Ti", "4c", 0.2092, 0.25, 0.9365], ["S", "4c", 0.174, 0.25, 0.5723], ["S", "4c", 0.2671, 0.25, 0.3051]], "relaxed_in": "r²SCAN", "before_relaxation": {"source": "a calculated one from the Alexandria database", "space_group": "Pnma", "cell": {"a": 5.624, "b": 3.347, "c": 12.847}, "sites": [["Co", "4c", 0.1375, 0.25, 0.1388], ["Ti", "4c", 0.2022, 0.25, 0.9349], ["S", "4c", 0.1707, 0.25, 0.5722], ["S", "4c", 0.2767, 0.25, 0.3029]]}}, "notes_on_the_results": {"notes": ["Through its 4 S, Co shares an edge with 1 Ti, and corners with 4 Co (Co–S–Co 99 to 130°) and 8 Ti. Through its 5 S, Ti shares edges with 1 Co and 4 Ti, and corners with 8 Co.", "The formation energy is relative to ferromagnetic fcc Co (lower in r²SCAN than its usual form), ω-Ti (lower in r²SCAN than its usual form) and orthorhombic S₈.", "In its magnetic order, a distortion strains the crystal by up to 0.2% and shifts atoms by up to 0.01 Å, which is averaged out in the structure that is given.", "It has no gap, as the valence and conduction bands overlap, by at least 0.38 eV."]}, "run_times": {"relaxation_and_ground_state": ["The learned potential PET-OMat, first guess at the structure, which DFT may not use (16 atoms): 9 s on 4 vCPUs (AMD EPYC).", "r²SCAN single point, 2 runs (16 atoms): 19 s (180 k-points, light settings) and 23 s (40 k-points, spin-polarised) on 4 vCPUs (AMD EPYC).", "r²SCAN single point, 21 runs (spin-polarised): from 9 s (16 atoms, 180 k-points, light settings) to 1.7 min (32 atoms, 192 k-points) on 16 vCPUs, summing to 9.3 min.", "r²SCAN relaxation, 4 runs: from 20 s (16 atoms, 160 k-points, 9 steps) to 58 s (32 atoms, 80 k-points, spin-polarised, 6 steps) on 16 vCPUs (AMD EPYC), summing to 2.7 min.", "r²SCAN single point (16 atoms, 160 k-points, spin-polarised, light settings): 42 s on 16 vCPUs (AMD EPYC).", "r²SCAN single point with band energies, 3 runs (32 atoms, 192 k-points, spin-polarised): from 40 s (bands at 15 k-points) to 2.1 min (bands at 159 k-points) on 16 vCPUs (AMD EPYC), summing to 3.8 min.", "Together these used 4.5 vCPU-hours."]}}